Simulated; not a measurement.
{"material": "RuSb on InP(001)", "family": "metallic compounds on III–V and II–VI semiconductors", "design": {"semiconductor": "InP", "face": "(001)", "contact": "RuSb"}, "name": "RuSb on InP(001)", "semiconductor": "InP", "semiconductor_face": "(001)", "contact": "RuSb", "contact_structure": "relaxed from COD 9009912", "contact_space_group": "Pnma", "spin": "none, so any magnetic order is left out", "terminating_element": null, "segregated_element": null, "method": "Periodic cells of alternating semiconductor and contact, each with two interfaces and its own orientation of the contact, which takes the strain. The learned potential PET-MAD chose each cell's endings and arrangement. Our DFT code then relaxed all but the semiconductor's middle in r²SCAN (PAW, 480 eV). A barrier joins r²SCAN's Fermi level to the bulk's HSE06 band edges through the electrostatic potential in that middle, with spin–orbit coupling in the valence edge. It and the interface energy are means of the cell's two interfaces. The interface energy is against the bulk semiconductor and the strained contact, whose strain energy is the learned potential's, at the chemical potentials given, which are in the middle of any range that is left free, and against the pure element for any added atoms. That with no reservoir has each cell at the potentials that favour it least, of those that the two crystals allow. A relaxation has settled once its forces are under 0.12 eV/Å and the next step promises under 0.03 eV, or once they are under 0.35 eV/Å and two steps have gained under 0.03 eV.", "check_against_measurements": {"summary": "This method failed its comparison with measurements on such contacts. Against 47 published barriers of cleanly laid contacts on III–V crystals, nearly all pure metals and two on an antimony-covered face, it was 0.30 eV off (root mean square), and 0.19 eV too low on average. The difference between two contacts on one crystal was 0.22 eV off, which is worse than the 0.17 eV of predicting none, though the difference between two semiconductors under one metal did beat that. These compounds, the ordered alloys and interface energies are unchecked. So these values are this method's, and aren't known to be a real contact's.", "properties": {}}, "notes": ["with one cell, the barrier is that of the arrangement found, and another search could give a different one", "every interface is clean and at 0 K; the search lets the outer 3 to 4 Å of each crystal mix, which for a reactive metal can take up most or all of the contact, as that may be only 11 Å thick", "the search is short and can miss the lowest arrangement, and the barriers have no image lowering or band bending", "the k-mesh is shifted to leave out the zone's centre, so states at a band's very edge aren't sampled; a negative barrier means that the Fermi level lies in the band, and its size is rough", "VASP supplied the band edges' small steps from the k-mesh to the true extrema, and the spin–orbit shift"], "caution": "Some of these results are doubtful; see the notes after them.", "electron_barrier_eV": 0.26, "hole_barrier_eV": 1.07, "hse06_band_gap_eV": 1.34, "interface_energy_J_per_m2": 0.69, "interface_energy_with_no_reservoir_J_per_m2": 0.83, "values_are": "means over the cells", "cells_without_a_result": 0, "barrier_standard_error_eV": 0.14, "barrier_standard_error_is": "from the 0.14 eV by which such a contact's cells usually scatter", "chemical_potentials_against_the_elements_eV": {"In": -0.38, "P": -0.38, "Ru": -0.15, "Sb": -0.15}, "cells": [{"contact_face": "(001)", "contact_strains_percent": [3.1, 0.5], "area_angstrom2": 69.7, "formula": "In32P35Ru25Sb24", "electron_barrier_eV": 0.26, "hole_barrier_eV": 1.07, "interface_energy_J_per_m2": 0.69, "rough_electron_barriers_at_the_semiconductors_upper_and_lower_faces_from_the_field_in_its_middle_eV": [0.37, 0.15], "k_mesh": [4, 2, 1], "largest_force_eV_per_angstrom": 0.071, "relaxation_settled": true, "thickest_mixed_layer_angstrom": 0.9, "contact_atoms": 49, "contact_atoms_over_3.6_angstrom_from_the_semiconductors": 26, "structure_from_the_learned_potential": {"lattice_angstrom": [[4.174, 4.174, 0.0], [-8.349, 8.349, 0.0], [-1.169, 3.027, 37.815]], "species": ["Sb", "Sb", "Sb", "Sb", "Sb", "Sb", "Ru", "Ru", "Ru", "Ru", "Ru", "Ru", "Sb", "Sb", "Sb", "Ru", "P", "P", "P", "P", "Ru", "In", "In", "In", "In", "P", "P", "P", "P", "In", "In", "In", "In", "P", "P", "P", "P", "In", "In", "In", "In", "P", "P", "P", "P", "In", "In", "In", "In", "P", "P", "P", "P", "In", "In", "In", "In", "P", "P", "P", "P", "In", "In", "In", "In", "P", "P", "P", "P", "In", "In", "In", "In", "P", "P", "P", "P", "In", "In", "In", "In", "P", "P", "P", "Sb", "Sb", "Sb", "Ru", "Ru", "Ru", "Ru", "Ru", "Sb", "Sb", "Sb", "Sb", "Sb", "Sb", "Ru", "Ru", "Ru", "Ru", "Ru", "Ru", "Sb", "Sb", "Sb", "Sb", "Sb", "Sb", "Ru", "Ru", "Ru", "Ru", "Ru", "Ru"], "cartesian_positions_angstrom": [[-3.964, 11.954, -16.629], [1.494, 6.332, -16.586], [-1.311, 9.13, -16.56], [-1.557, 6.058, -15.503], [-4.355, 8.786, -15.507], [1.263, 3.267, -15.46], [-1.399, 3.386, -14.551], [-4.178, 6.294, -14.541], [-6.969, 9.077, -14.291], [-4.72, 10.969, -14.208], [-2.154, 8.271, -14.031], [0.561, 5.403, -13.98], [-3.791, 3.874, -13.4], [3.106, 5.124, -13.392], [-6.436, 6.68, -13.154], [-1.976, 5.627, -12.814], [2.11, 2.106, -12.637], [-3.558, 7.325, -12.516], [-0.623, 3.752, -12.419], [0.109, 6.085, -11.688], [1.451, 4.059, -11.527], [-1.704, 2.316, -10.403], [-2.617, 10.478, -10.323], [-2.23, 6.256, -10.235], [-5.412, 10.319, -10.18], [2.083, 4.221, -9.045], [-2.08, 8.382, -8.89], [-6.228, 8.329, -8.858], [-2.106, 4.199, -8.752], [4.186, 4.201, -7.44], [0.064, 4.191, -7.406], [-0.044, 8.317, -7.341], [-4.164, 8.318, -7.358], [-0.0, 2.098, -5.933], [0.005, 6.238, -5.892], [-4.172, 6.24, -5.892], [-4.179, 10.453, -5.933], [-2.087, 10.436, -4.428], [-6.262, 10.436, -4.428], [2.087, 6.262, -4.428], [-2.087, 6.262, -4.428], [-6.262, 8.349, -2.952], [2.087, 4.174, -2.952], [-2.087, 4.174, -2.952], [-2.087, 8.349, -2.952], [0.0, 8.349, -1.476], [-4.174, 8.349, -1.476], [4.174, 4.174, -1.476], [0.0, 4.174, -1.476], [-4.174, 6.262, 0.0], [-4.174, 10.436, 0.0], [0.0, 2.087, 0.0], [0.0, 6.262, 0.0], [2.087, 6.262, 1.476], [-2.087, 6.262, 1.476], [-2.087, 10.436, 1.476], [2.087, 2.087, 1.476], [-2.087, 4.174, 2.952], [-2.087, 8.349, 2.952], [-6.262, 8.349, 2.952], [2.087, 4.174, 2.952], [4.174, 4.174, 4.428], [0.0, 4.174, 4.428], [0.0, 8.349, 4.428], [-4.174, 8.349, 4.428], [-0.003, 2.094, 5.882], [-0.033, 6.263, 5.916], [-4.174, 6.269, 5.931], [-4.136, 10.418, 5.916], [-2.066, 10.386, 7.442], [2.089, 2.061, 7.323], [2.08, 6.293, 7.335], [-2.101, 6.313, 7.437], [2.192, 4.163, 8.765], [-2.137, 4.171, 8.846], [-6.382, 8.359, 8.847], [-2.03, 8.352, 9.022], [0.074, 4.113, 10.132], [-4.296, 8.505, 10.259], [-4.217, 12.41, 10.446], [-4.076, 4.277, 10.647], [-4.42, 6.523, 11.851], [0.174, 2.086, 11.988], [-1.659, 3.744, 12.258], [-4.297, 10.267, 12.553], [1.13, 4.817, 12.77], [-2.052, 7.185, 12.875], [0.618, 7.332, 13.314], [3.694, 4.485, 13.251], [-1.732, 9.753, 13.423], [1.669, 2.241, 13.775], [-1.258, 5.007, 14.102], [-6.54, 7.957, 14.622], [-1.062, 2.391, 14.866], [-3.855, 5.216, 14.962], [-2.761, 9.021, 15.842], [2.856, 3.496, 15.837], [0.058, 6.346, 16.0], [-2.517, 6.477, 16.748], [-5.347, 9.272, 16.569], [0.257, 3.691, 16.647], [-0.488, 8.585, 17.349], [-3.236, 11.34, 17.14], [2.319, 5.741, 17.246], [-4.82, 7.045, 17.984], [0.766, 1.419, 17.963], [-2.01, 4.187, 18.034], [-1.776, 7.283, 19.219], [-4.498, 10.063, 19.066], [1.02, 4.461, 19.161], [-1.921, 9.922, 19.892], [3.636, 4.326, 19.875], [0.89, 7.074, 19.928], [-4.064, 7.821, 20.523], [1.607, 2.166, 20.471], [-1.246, 5.021, 20.553]]}, "structure_relaxed_in_r2scan": {"lattice_angstrom": [[4.174, 4.174, 0.0], [-8.349, 8.349, 0.0], [-0.981, 2.971, 37.786]], "species": ["Sb", "Sb", "Sb", "Sb", "Sb", "Sb", "Ru", "Ru", "Ru", "Ru", "Ru", "Ru", "Sb", "Sb", "Sb", "Ru", "P", "P", "P", "P", "Ru", "In", "In", "In", "In", "P", "P", "P", "P", "In", "In", "In", "In", "P", "P", "P", "P", "In", "In", "In", "In", "P", "P", "P", "P", "In", "In", "In", "In", "P", "P", "P", "P", "In", "In", "In", "In", "P", "P", "P", "P", "In", "In", "In", "In", "P", "P", "P", "P", "In", "In", "In", "In", "P", "P", "P", "P", "In", "In", "In", "In", "P", "P", "P", "Sb", "Sb", "Sb", "Ru", "Ru", "Ru", "Ru", "Ru", "Sb", "Sb", "Sb", "Sb", "Sb", "Sb", "Ru", "Ru", "Ru", "Ru", "Ru", "Ru", "Sb", "Sb", "Sb", "Sb", "Sb", "Sb", "Ru", "Ru", "Ru", "Ru", "Ru", "Ru"], "cartesian_positions_angstrom": [[-4.112, 11.959, -16.568], [1.369, 6.416, -16.557], [-1.432, 9.193, -16.552], [-1.673, 6.114, -15.47], [-4.437, 8.926, -15.46], [1.117, 3.32, -15.422], [-1.498, 3.433, -14.516], [-4.322, 6.365, -14.547], [-7.078, 9.018, -14.297], [-4.992, 11.066, -14.025], [-2.256, 8.283, -14.01], [0.434, 5.47, -13.941], [-3.926, 3.952, -13.375], [3.023, 5.239, -13.46], [-6.577, 6.655, -13.142], [-2.119, 5.678, -12.776], [1.893, 1.935, -12.54], [-3.717, 7.376, -12.484], [-0.676, 3.794, -12.372], [0.024, 5.985, -11.663], [1.514, 4.068, -11.612], [-1.805, 2.351, -10.413], [-2.564, 10.51, -10.306], [-2.314, 6.248, -10.196], [-5.351, 10.315, -10.167], [2.055, 4.201, -9.106], [-2.083, 8.388, -8.883], [-6.235, 8.345, -8.823], [-2.106, 4.194, -8.718], [4.138, 4.228, -7.469], [0.085, 4.177, -7.412], [-0.057, 8.302, -7.326], [-4.164, 8.338, -7.34], [-0.002, 2.097, -5.919], [0.005, 6.225, -5.886], [-4.171, 6.242, -5.89], [-4.183, 10.48, -5.929], [-2.087, 10.436, -4.428], [-6.262, 10.436, -4.428], [2.087, 6.262, -4.428], [-2.087, 6.262, -4.428], [-6.262, 8.349, -2.952], [2.087, 4.174, -2.952], [-2.087, 4.174, -2.952], [-2.087, 8.349, -2.952], [0.0, 8.349, -1.476], [-4.174, 8.349, -1.476], [4.174, 4.174, -1.476], [0.0, 4.174, -1.476], [-4.174, 6.262, 0.0], [-4.174, 10.436, 0.0], [0.0, 2.087, 0.0], [0.0, 6.262, 0.0], [2.087, 6.262, 1.476], [-2.087, 6.262, 1.476], [-2.087, 10.436, 1.476], [2.087, 2.087, 1.476], [-2.087, 4.174, 2.952], [-2.087, 8.349, 2.952], [-6.262, 8.349, 2.952], [2.087, 4.174, 2.952], [4.174, 4.174, 4.428], [0.0, 4.174, 4.428], [0.0, 8.349, 4.428], [-4.174, 8.349, 4.428], [-0.0, 2.094, 5.874], [-0.038, 6.262, 5.906], [-4.176, 6.272, 5.926], [-4.138, 10.417, 5.911], [-2.065, 10.386, 7.448], [2.088, 2.05, 7.327], [2.078, 6.282, 7.321], [-2.105, 6.31, 7.438], [2.206, 4.161, 8.758], [-2.143, 4.162, 8.83], [-6.379, 8.356, 8.857], [-2.015, 8.349, 9.025], [0.076, 4.072, 10.086], [-4.285, 8.516, 10.257], [-4.218, 12.388, 10.486], [-4.053, 4.26, 10.671], [-4.422, 6.509, 11.854], [0.154, 2.104, 12.02], [-1.546, 3.724, 12.296], [-4.274, 10.244, 12.566], [1.194, 4.847, 12.73], [-2.0, 7.202, 12.85], [0.696, 7.338, 13.328], [3.752, 4.46, 13.266], [-1.7, 9.754, 13.444], [1.674, 2.268, 13.801], [-1.186, 5.027, 14.102], [-6.513, 7.964, 14.664], [-1.029, 2.385, 14.895], [-3.797, 5.238, 14.969], [-2.681, 9.044, 15.899], [2.898, 3.475, 15.867], [0.118, 6.355, 16.023], [-2.462, 6.449, 16.789], [-5.275, 9.238, 16.611], [0.271, 3.72, 16.686], [-0.444, 8.57, 17.362], [-3.202, 11.359, 17.174], [2.377, 5.728, 17.266], [-4.758, 7.033, 18.011], [0.837, 1.453, 17.979], [-1.963, 4.176, 18.061], [-1.724, 7.271, 19.236], [-4.456, 10.065, 19.085], [1.07, 4.463, 19.172], [-1.862, 9.917, 19.899], [3.72, 4.347, 19.884], [0.939, 7.102, 19.978], [-4.001, 7.836, 20.519], [1.667, 2.217, 20.509], [-1.17, 5.003, 20.568]]}}], "notes_on_the_results": {"notes": ["in cell 1 the two interfaces together are rich in the semiconductor's anions, as the search could choose among a face's endings and add atoms; a real contact with fewer to draw on could have another barrier", "the search could add or remove atoms at the chemical potentials given, as if from a reservoir, and the interface energy includes what that gained; had the two crystals been their only source, with pure elements left over, the same cells would give 0.83 J/m², or less if those elements reacted in turn"]}, "run_times": ["structure search with the learned potential PET-MAD, 2 runs (116 to 193 atoms): 962 to 1,426 s each on 16 vCPUs (AMD EPYC).", "r²SCAN relaxation in our DFT code (116 atoms): 348 s on 16 vCPUs (AMD EPYC).", "r²SCAN single point in our DFT code (116 atoms): 314 s on 16 vCPUs (AMD EPYC)."]}